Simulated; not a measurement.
{"material": "amorphous In₀.₈La₀.₂O₁.₅ on monolayer MoTe₂", "family": "amorphous insulators on monolayer channels", "design": {"channel": "MoTe2", "host": "In", "guest": "La", "share": 0.2, "nitrogen": 0}, "what": "one periodic stack of amorphous In₀.₈La₀.₂O₁.₅ and monolayer MoTe₂, with two interfaces", "formula": "In48La12Mo12H8O94Te24", "method": "A stack is periodic, with one perfect trigonal prismatic sheet of 12 formula units between the two faces of a film of the insulator. The film was melted and quenched alone by the learned potential PET-MAD, with every mass set to 25 u, and four hydrogens on each face, which extra anions balance (two H₂O in an oxide). Restraints kept it within 21 Å, the anions apart, and each hydrogen on an anion near its face. That potential, with D3's dispersion, laid the sheet on the film and set the stack's height. Then r²SCAN+rVV10 relaxed its atoms for up to about eight steps at Γ, and r²SCAN at one other k-point lined up the sheet and the film's middle by the potentials at their atoms. The insulator's edges are medians over 6 cells of the glass alone, which PET-MAD quenched and r²SCAN relaxed. They are from PBE0 with 1/ε∞ of exact exchange, in one snapshot of PET-MAD's zero-point and 300 K vibrations. The sheet is cut from the 2H crystal, as r²SCAN+rVV10 relaxes that. Its edges are the free sheet's in HSE06, each moved as spin–orbit coupling moves r²SCAN's. The code is our DFT code, but for the crystal, the spin–orbit shifts and the glass's ε∞, which are VASP's.", "check_against_measurements": {"summary": "This method failed its check, against 20 barriers for holes by photoemission on MoS₂ and WS₂ of one or more layers. A change of insulator was 1.31 eV off (root mean square), where 0.5 was allowed and predicting no change gives 1.28. The values were 1.0 eV off, and the worst, one each of TiO₂ and ZnO, 2.5 eV. Three changes of channel on silica were 0.95 eV off, against 0.57. Six conduction edges by internal photoemission were from 0.4 eV too low to 1.4 eV too high. These figures are from before hydrogen was tethered to the anions in the melt. The channel's gap, which the barrier for electrons subtracts, is unchecked, as are the density, the permittivity and the bonds.", "properties": {}}, "caveats": ["The barriers rest on the dipoles of the film's faces, which the potential and the assumed amount of hydrogen set, and the standard errors leave that out. The potential feels no long-range field, and nothing keeps a film unpolarised. So a stack's barriers are for the film's middle, between faces whose own can differ by 2 eV. An insulator that is grown on a sheet may meet it quite differently, and its screening of the sheet's gap isn't included.", "A stack has a gap if r²SCAN gives it over 0.3 eV at its one k-point. The others are averaged in, and the mean is unsound if they are the majority.", "By our own rule, a cell is partly crystallised if its cations' strongest Bragg peak is over half a perfect crystal's. Glassy ones have 0.15 to 0.4 of it, and some lie between.", "The hybrid's gaps of these glasses can miss those of real films by about 2 eV either way. Silica's is 9.9 eV against a measured 8.9 (Afanas'ev and Stesmans, 2000).", "The quick quench leaves defects in some films, such as molecules of water, or silicon with under four anions."], "this_stack": {"electron_barrier_ev": -0.484, "hole_barrier_ev": 2.291, "r2scan_gap_at_one_k_point_ev": 0.949}, "mean_of_all_stacks": {"electron_barrier_ev": 0.03, "hole_barrier_ev": 1.776, "percent_with_a_gap": 100.0}, "partly_crystallised": false, "strongest_bragg_peak_of_the_cations": 0.192, "closest_pair_across_without_hydrogen": {"atoms": "Te–O", "angstrom": 2.86}, "hydrogens_on_no_anion": 0, "oxygens_with_two_or_more_hydrogens": 0, "quench_ps": 15.3, "structure_from_learned_potential": {"lattice_angstrom": [[12.271, 0.0, 0.0], [-6.135, 10.627, 0.0], [0.0, 0.0, 27.012]], "sites_fractional": [["Mo", 0.1884, 0.6826, 0.0582], ["Te", 0.8561, 0.349, 0.991], ["Te", 0.8563, 0.3497, 0.1244], ["Mo", 0.3576, 0.0154, 0.0593], ["Te", 0.0217, 0.683, 0.9915], ["Te", 0.0196, 0.6797, 0.1236], ["Mo", 0.1921, 0.1842, 0.0584], ["Te", 0.8535, 0.8476, 0.993], ["Te", 0.8566, 0.8505, 0.1249], ["Mo", 0.3559, 0.5174, 0.0591], ["Te", 0.0249, 0.1835, 0.9911], ["Te", 0.0262, 0.1862, 0.1229], ["Mo", 0.5224, 0.8494, 0.0583], ["Te", 0.1892, 0.5162, 0.9914], ["Te", 0.1875, 0.5164, 0.1248], ["Mo", 0.5235, 0.3508, 0.0589], ["Te", 0.1916, 0.0164, 0.9939], ["Te", 0.1903, 0.0156, 0.1251], ["Mo", 0.6878, 0.6814, 0.0592], ["Te", 0.3578, 0.3523, 0.9925], ["Te", 0.3566, 0.3503, 0.1253], ["Mo", 0.8568, 0.0175, 0.058], ["Te", 0.5223, 0.6829, 0.992], ["Te", 0.5222, 0.6836, 0.1252], ["Mo", 0.6901, 0.1831, 0.0581], ["Te", 0.3566, 0.8483, 0.9919], ["Te", 0.3548, 0.8477, 0.1252], ["Mo", 0.8537, 0.5144, 0.0575], ["Te", 0.5226, 0.1832, 0.9919], ["Te", 0.5239, 0.1832, 0.1252], ["Mo", 0.0226, 0.8492, 0.0587], ["Te", 0.6873, 0.5161, 0.9911], ["Te", 0.69, 0.5159, 0.1253], ["Mo", 0.0224, 0.3505, 0.0576], ["Te", 0.6888, 0.0156, 0.9914], ["Te", 0.6896, 0.0164, 0.1241], ["O", 0.0399, 0.3341, 0.8751], ["O", 0.2615, 0.1059, 0.3188], ["In", 0.5657, 0.5023, 0.8044], ["O", 0.0298, 0.7359, 0.5424], ["O", 0.1871, 0.1656, 0.7189], ["O", 0.5232, 0.1033, 0.7835], ["In", 0.8662, 0.2457, 0.4808], ["In", 0.6786, 0.6636, 0.4384], ["In", 0.8963, 0.5657, 0.4187], ["O", 0.3015, 0.6964, 0.4022], ["O", 0.8231, 0.5088, 0.571], ["O", 0.103, 0.035, 0.2385], ["O", 0.251, 0.9215, 0.4202], ["In", 0.5287, 0.0423, 0.5304], ["O", 0.4484, 0.7318, 0.5721], ["O", 0.1751, 0.5997, 0.5783], ["O", 0.0409, 0.5549, 0.3698], ["O", 0.3082, 0.9189, 0.5214], ["O", 0.5945, 0.2435, 0.3584], ["In", 0.3264, 0.5235, 0.3221], ["O", 0.5064, 0.8108, 0.7944], ["O", 0.4923, 0.6887, 0.3093], ["O", 0.754, 0.5639, 0.4745], ["O", 0.0884, 0.8089, 0.3273], ["In", 0.6787, 0.8738, 0.7498], ["O", 0.5753, 0.9405, 0.7036], ["O", 0.5278, 0.4199, 0.732], ["La", 0.5599, 0.0077, 0.849], ["In", 0.1721, 0.315, 0.7559], ["In", 0.1464, 0.5189, 0.4225], ["In", 0.3098, 0.7891, 0.5759], ["O", 0.9945, 0.0456, 0.3292], ["O", 0.1022, 0.7654, 0.8519], ["In", 0.6206, 0.1297, 0.4063], ["In", 0.4797, 0.8049, 0.432], ["O", 0.788, 0.2393, 0.6745], ["O", 0.7419, 0.0532, 0.7872], ["O", 0.7788, 0.1158, 0.4232], ["O", 0.0573, 0.3971, 0.7785], ["La", 0.658, 0.6441, 0.3206], ["O", 0.2086, 0.5889, 0.2968], ["O", 0.0692, 0.5966, 0.4722], ["In", 0.2083, 0.9521, 0.2715], ["O", 0.2037, 0.8455, 0.6228], ["O", 0.8472, 0.2868, 0.3266], ["In", 0.625, 0.8021, 0.5321], ["In", 0.1163, 0.3316, 0.5381], ["O", 0.4942, 0.455, 0.6336], ["La", 0.987, 0.6804, 0.6501], ["O", 0.9056, 0.4898, 0.2652], ["O", 0.5165, 0.1488, 0.4684], ["O", 0.5486, 0.3441, 0.5557], ["La", 0.8758, 0.6996, 0.8684], ["O", 0.2202, 0.4188, 0.3833], ["O", 0.9329, 0.8315, 0.6012], ["In", 0.6555, 0.1349, 0.7306], ["O", 0.2938, 0.5505, 0.8713], ["O", 0.0046, 0.0806, 0.4271], ["La", 0.4473, 0.4683, 0.554], ["O", 0.6445, 0.6471, 0.5582], ["O", 0.3384, 0.9925, 0.8799], ["In", 0.1739, 0.2687, 0.4332], ["La", 0.1048, 0.5501, 0.8443], ["O", 0.0394, 0.2798, 0.2729], ["O", 0.8062, 0.3075, 0.7709], ["In", 0.8267, 0.685, 0.5417], ["In", 0.2195, 0.3527, 0.8676], ["La", 0.8318, 0.165, 0.6017], ["O", 0.9834, 0.7617, 0.4292], ["O", 0.902, 0.5156, 0.8681], ["O", 0.7134, 0.9409, 0.5916], ["In", 0.1349, 0.7928, 0.4745], ["In", 0.4798, 0.6914, 0.86], ["In", 0.9608, 0.002, 0.4978], ["La", 0.4367, 0.3005, 0.3561], ["In", 0.0286, 0.0087, 0.7637], ["O", 0.3167, 0.9261, 0.7224], ["O", 0.8097, 0.3754, 0.4536], ["O", 0.357, 0.6894, 0.6725], ["In", 0.5854, 0.5858, 0.6884], ["O", 0.1311, 0.998, 0.5041], ["In", 0.0006, 0.5409, 0.545], ["In", 0.7481, 0.3885, 0.8261], ["La", 0.627, 0.376, 0.6398], ["O", 0.558, 0.5141, 0.386], ["O", 0.5992, 0.6202, 0.8641], ["In", 0.1295, 0.9326, 0.5766], ["In", 0.84, 0.1545, 0.276], ["O", 0.7102, 0.2017, 0.5365], ["O", 0.6059, 0.4211, 0.2845], ["La", 0.0936, 0.9583, 0.3857], ["In", 0.9154, 0.9373, 0.2651], ["O", 0.3311, 0.8834, 0.292], ["O", 0.264, 0.3342, 0.5008], ["O", 0.5097, 0.1852, 0.6822], ["In", 0.9441, 0.6671, 0.2848], ["O", 0.7589, 0.8058, 0.384], ["O", 0.0229, 0.9296, 0.9002], ["O", 0.5666, 0.9203, 0.4924], ["O", 0.7502, 0.9777, 0.3111], ["O", 0.6405, 0.6828, 0.7579], ["In", 0.2044, 0.0538, 0.872], ["La", 0.4137, 0.2092, 0.763], ["In", 0.1552, 0.1947, 0.2866], ["O", 0.8358, 0.7486, 0.2665], ["O", 0.23, 0.3796, 0.6015], ["In", 0.9055, 0.2219, 0.8189], ["In", 0.3797, 0.796, 0.7372], ["O", 0.8552, 0.0356, 0.22], ["O", 0.2439, 0.0947, 0.6185], ["In", 0.6918, 0.3711, 0.5104], ["O", 0.5329, 0.6866, 0.4663], ["In", 0.8369, 0.9034, 0.6403], ["O", 0.7554, 0.2198, 0.8678], ["O", 0.5357, 0.9443, 0.3785], ["O", 0.5593, 0.3326, 0.8281], ["O", 0.9452, 0.1478, 0.5259], ["In", 0.162, 0.2058, 0.6461], ["O", 0.6536, 0.1002, 0.251], ["O", 0.8047, 0.8288, 0.4978], ["O", 0.1984, 0.0209, 0.7965], ["O", 0.2377, 0.2161, 0.9027], ["O", 0.8628, 0.9136, 0.7187], ["In", 0.1646, 0.838, 0.7743], ["In", 0.2011, 0.5205, 0.6452], ["O", 0.0956, 0.7825, 0.2284], ["O", 0.2178, 0.7009, 0.7803], ["O", 0.325, 0.3687, 0.8024], ["In", 0.7455, 0.3805, 0.3159], ["In", 0.8343, 0.0039, 0.3813], ["O", 0.3258, 0.3629, 0.2975], ["O", 0.5185, 0.8479, 0.8994], ["In", 0.5366, 0.8372, 0.6363], ["In", 0.95, 0.3731, 0.7147], ["In", 0.2136, 0.7391, 0.3435], ["O", 0.0609, 0.3493, 0.4614], ["O", 0.4701, 0.9704, 0.604], ["O", 0.9729, 0.0963, 0.6277], ["O", 0.281, 0.1803, 0.4188], ["O", 0.9194, 0.8413, 0.807], ["La", 0.5263, 0.8946, 0.2964], ["In", 0.0256, 0.437, 0.3034], ["In", 0.8315, 0.7157, 0.7468], ["O", 0.0348, 0.1603, 0.8003], ["O", 0.1131, 0.3467, 0.6866], ["In", 0.3214, 0.075, 0.4693], ["O", 0.8119, 0.5618, 0.3485], ["O", 0.7728, 0.569, 0.7995], ["O", 0.7721, 0.6, 0.6784], ["O", 0.6498, 0.7715, 0.6664], ["O", 0.0334, 0.5252, 0.6685], ["O", 0.0215, 0.7882, 0.7228], ["In", 0.3552, 0.02, 0.6542], ["O", 0.9634, 0.3577, 0.554], ["H", 0.5731, 0.3896, 0.252], ["H", 0.9236, 0.0843, 0.1971], ["H", 0.6439, 0.1324, 0.2199], ["H", 0.146, 0.7427, 0.2248], ["H", 0.7982, 0.2586, 0.8984], ["H", 0.179, 0.8237, 0.8693], ["H", 0.9779, 0.9731, 0.8922], ["H", 0.3458, 0.9788, 0.9146]]}, "structure_after_r2scan": {"lattice_angstrom": [[12.271, 0.0, 0.0], [-6.135, 10.627, 0.0], [0.0, 0.0, 27.012]], "sites_fractional": [["Mo", 0.1975, 0.6539, 0.0606], ["Te", 0.8644, 0.3205, 0.9931], ["Te", 0.864, 0.3194, 0.1277], ["Mo", 0.365, 0.9846, 0.0608], ["Te", 0.0295, 0.6534, 0.9942], ["Te", 0.0282, 0.6507, 0.1264], ["Mo", 0.2028, 0.1572, 0.0604], ["Te", 0.8601, 0.8168, 0.9959], ["Te", 0.865, 0.8222, 0.1282], ["Mo", 0.3637, 0.4863, 0.0617], ["Te", 0.0325, 0.1546, 0.9938], ["Te", 0.0347, 0.1568, 0.1245], ["Mo", 0.5282, 0.8195, 0.0599], ["Te", 0.1978, 0.4867, 0.994], ["Te", 0.1958, 0.487, 0.1276], ["Mo", 0.5311, 0.3225, 0.0613], ["Te", 0.1986, 0.9874, 0.9958], ["Te", 0.1999, 0.9878, 0.1271], ["Mo", 0.6957, 0.6524, 0.0625], ["Te", 0.3673, 0.3236, 0.9936], ["Te", 0.3654, 0.3212, 0.1286], ["Mo", 0.8635, 0.9868, 0.0606], ["Te", 0.53, 0.6525, 0.9945], ["Te", 0.5289, 0.6543, 0.1281], ["Mo", 0.6994, 0.1545, 0.0602], ["Te", 0.3629, 0.8185, 0.9929], ["Te", 0.3633, 0.819, 0.1277], ["Mo", 0.8619, 0.4843, 0.0604], ["Te", 0.5315, 0.1545, 0.9944], ["Te", 0.5316, 0.1535, 0.1267], ["Mo", 0.0301, 0.8202, 0.0613], ["Te", 0.6965, 0.4882, 0.9942], ["Te", 0.698, 0.4862, 0.1284], ["Mo", 0.0297, 0.3219, 0.0601], ["Te", 0.6971, 0.9863, 0.9933], ["Te", 0.6944, 0.9853, 0.126], ["O", 0.0395, 0.3403, 0.8737], ["O", 0.257, 0.1119, 0.3199], ["In", 0.5583, 0.5063, 0.8037], ["O", 0.0269, 0.7412, 0.5415], ["O", 0.1839, 0.1709, 0.7182], ["O", 0.518, 0.1053, 0.7824], ["In", 0.864, 0.2514, 0.4802], ["In", 0.6798, 0.6713, 0.4371], ["In", 0.8921, 0.569, 0.4179], ["O", 0.297, 0.7046, 0.4059], ["O", 0.8201, 0.5143, 0.571], ["O", 0.1143, 0.0483, 0.236], ["O", 0.2453, 0.9234, 0.4176], ["In", 0.5261, 0.048, 0.5298], ["O", 0.4477, 0.7385, 0.5708], ["O", 0.1758, 0.6015, 0.5757], ["O", 0.0412, 0.5675, 0.3698], ["O", 0.3048, 0.9201, 0.5194], ["O", 0.5947, 0.2511, 0.3583], ["In", 0.3282, 0.5329, 0.3214], ["O", 0.5038, 0.8175, 0.7941], ["O", 0.4948, 0.6978, 0.3088], ["O", 0.7517, 0.5688, 0.4738], ["O", 0.0879, 0.8177, 0.326], ["In", 0.6761, 0.8814, 0.7502], ["O", 0.5722, 0.9456, 0.7028], ["O", 0.5269, 0.4249, 0.7306], ["La", 0.5591, 0.0178, 0.8493], ["In", 0.1686, 0.3202, 0.7553], ["In", 0.143, 0.5253, 0.4222], ["In", 0.3072, 0.7927, 0.5752], ["O", 0.988, 0.0459, 0.3253], ["O", 0.1003, 0.772, 0.8511], ["In", 0.6198, 0.1358, 0.4055], ["In", 0.4782, 0.8131, 0.4321], ["O", 0.7856, 0.2427, 0.6721], ["O", 0.7409, 0.0624, 0.7857], ["O", 0.7743, 0.1181, 0.4242], ["O", 0.0507, 0.4003, 0.7773], ["La", 0.659, 0.65, 0.3189], ["O", 0.2114, 0.6014, 0.2987], ["O", 0.0618, 0.5989, 0.4721], ["In", 0.2122, 0.9608, 0.2711], ["O", 0.2, 0.848, 0.6218], ["O", 0.8533, 0.2994, 0.3298], ["In", 0.6248, 0.8092, 0.5309], ["In", 0.1166, 0.343, 0.5367], ["O", 0.4893, 0.4605, 0.6337], ["La", 0.9835, 0.6886, 0.6522], ["O", 0.9067, 0.4943, 0.2643], ["O", 0.5125, 0.1524, 0.4677], ["O", 0.5464, 0.3488, 0.5557], ["La", 0.8748, 0.705, 0.8684], ["O", 0.2189, 0.428, 0.3824], ["O", 0.93, 0.8358, 0.6009], ["In", 0.6517, 0.1409, 0.7291], ["O", 0.2915, 0.5581, 0.8713], ["O", 0.0035, 0.0882, 0.4254], ["La", 0.4454, 0.4734, 0.5537], ["O", 0.6426, 0.6532, 0.5567], ["O", 0.3323, 0.9913, 0.8791], ["In", 0.1733, 0.2776, 0.4318], ["La", 0.1033, 0.5559, 0.8432], ["O", 0.0422, 0.2893, 0.2745], ["O", 0.7989, 0.3156, 0.7671], ["In", 0.8247, 0.6903, 0.541], ["In", 0.2203, 0.3609, 0.8677], ["La", 0.8317, 0.1706, 0.6007], ["O", 0.9794, 0.766, 0.4284], ["O", 0.8998, 0.5215, 0.8661], ["O", 0.712, 0.9469, 0.5907], ["In", 0.1309, 0.7959, 0.4733], ["In", 0.4775, 0.6994, 0.86], ["In", 0.9605, 0.0096, 0.4968], ["La", 0.4363, 0.3054, 0.3557], ["In", 0.0259, 0.0137, 0.7635], ["O", 0.3126, 0.9318, 0.7214], ["O", 0.804, 0.3779, 0.4525], ["O", 0.3537, 0.696, 0.6712], ["In", 0.5803, 0.5922, 0.6883], ["O", 0.1296, 0.0029, 0.503], ["In", 0.9986, 0.5474, 0.5459], ["In", 0.7444, 0.3945, 0.8243], ["La", 0.6234, 0.3825, 0.6408], ["O", 0.558, 0.5219, 0.3846], ["O", 0.5919, 0.6227, 0.8637], ["In", 0.126, 0.9358, 0.5757], ["In", 0.8431, 0.1657, 0.2785], ["O", 0.7079, 0.207, 0.536], ["O", 0.6048, 0.425, 0.2839], ["La", 0.0858, 0.9614, 0.3843], ["In", 0.9277, 0.9417, 0.2587], ["O", 0.3324, 0.8939, 0.2936], ["O", 0.2655, 0.3488, 0.4989], ["O", 0.5081, 0.1893, 0.6818], ["In", 0.9456, 0.6713, 0.2845], ["O", 0.7626, 0.8122, 0.3823], ["O", 0.0206, 0.9344, 0.9018], ["O", 0.5668, 0.9276, 0.4923], ["O", 0.7392, 0.9968, 0.3163], ["O", 0.6346, 0.6887, 0.7575], ["In", 0.2008, 0.0577, 0.8734], ["La", 0.4105, 0.2132, 0.7625], ["In", 0.1555, 0.2025, 0.2867], ["O", 0.8376, 0.7538, 0.2657], ["O", 0.2273, 0.3838, 0.6007], ["In", 0.904, 0.2279, 0.8181], ["In", 0.3788, 0.804, 0.7366], ["O", 0.8553, 0.0431, 0.2235], ["O", 0.2394, 0.0978, 0.618], ["In", 0.691, 0.377, 0.5107], ["O", 0.5351, 0.696, 0.4645], ["In", 0.8338, 0.9077, 0.64], ["O", 0.7557, 0.2307, 0.8659], ["O", 0.5236, 0.9494, 0.3786], ["O", 0.5547, 0.3368, 0.8263], ["O", 0.9485, 0.1566, 0.5251], ["In", 0.1593, 0.2109, 0.6454], ["O", 0.6602, 0.125, 0.2533], ["O", 0.805, 0.8356, 0.497], ["O", 0.1956, 0.0276, 0.797], ["O", 0.2415, 0.2251, 0.9016], ["O", 0.859, 0.9196, 0.7186], ["In", 0.1645, 0.8463, 0.7747], ["In", 0.199, 0.5263, 0.6442], ["O", 0.0955, 0.79, 0.2283], ["O", 0.2147, 0.7064, 0.7784], ["O", 0.3241, 0.3796, 0.801], ["In", 0.7455, 0.3846, 0.3142], ["In", 0.8329, 0.0096, 0.381], ["O", 0.3267, 0.371, 0.2978], ["O", 0.5212, 0.8587, 0.8983], ["In", 0.5349, 0.8437, 0.6353], ["In", 0.9461, 0.378, 0.7128], ["In", 0.2162, 0.7537, 0.3467], ["O", 0.0577, 0.3544, 0.4599], ["O", 0.4657, 0.9755, 0.6032], ["O", 0.9704, 0.0999, 0.6275], ["O", 0.2794, 0.1876, 0.4187], ["O", 0.9124, 0.8489, 0.8078], ["La", 0.5277, 0.9064, 0.2953], ["In", 0.0294, 0.448, 0.3041], ["In", 0.8255, 0.7227, 0.7476], ["O", 0.0321, 0.1661, 0.7991], ["O", 0.1102, 0.3536, 0.6858], ["In", 0.3179, 0.0769, 0.4671], ["O", 0.811, 0.5665, 0.3472], ["O", 0.7669, 0.5748, 0.7996], ["O", 0.7688, 0.6069, 0.6785], ["O", 0.6468, 0.7767, 0.6651], ["O", 0.0288, 0.5301, 0.6657], ["O", 0.0179, 0.7967, 0.7244], ["In", 0.352, 0.024, 0.6534], ["O", 0.9604, 0.3633, 0.5531], ["H", 0.5744, 0.3988, 0.2507], ["H", 0.9189, 0.0941, 0.199], ["H", 0.6512, 0.1494, 0.2203], ["H", 0.145, 0.7494, 0.2233], ["H", 0.7998, 0.2701, 0.8964], ["H", 0.1774, 0.8311, 0.8684], ["H", 0.9729, 0.9753, 0.8938], ["H", 0.3372, 0.9709, 0.9133]]}, "definitions": "The barrier for holes is the channel's valence edge less the insulator's, and that for electrons is the insulator's conduction edge less the channel's. By our own rule, the glass's valence edge passes over one filled level for every 20 anions, which in oxides usually puts it 0.2 to 0.7 eV under the highest, and with nitrogen can put it further. Its conduction edge passes over up to as many empty levels that are spread over fewer than ten atoms.", "run_times": ["r²SCAN and HSE06 on the channel in our DFT code, 2 runs (3 to 12 atoms): 17 to 235 s each on 16 vCPUs (AMD EPYC, Intel Xeon).", "melt, quench and vibrations of the glass with PET-MAD, 6 runs (110 atoms): 834 to 1,153 s each on 4 vCPUs (Intel Xeon).", "r²SCAN relaxation of the glass in our DFT code, 6 runs (110 atoms): 163 to 472 s each on 16 vCPUs (AMD EPYC, Intel Xeon).", "levels of the glass in our DFT code, once with HSE06 and twice with dielectric-dependent PBE0, 6 runs (110 atoms): 335 to 518 s each on 16 vCPUs (AMD EPYC).", "melt and quench of the film with PET-MAD, 16 runs (162 atoms): 1,438 to 3,337 s each on 4 vCPUs (AMD EPYC, Intel Xeon).", "relaxation of the sheet on the film with PET-MAD and D3, 16 runs (198 atoms): 345 to 1,039 s each on 4 vCPUs (AMD EPYC, Intel Xeon).", "r²SCAN+rVV10 relaxation of the stack in our DFT code, 16 runs (198 atoms): 108 to 291 s each on 16 vCPUs (AMD EPYC, Intel Xeon)."]}